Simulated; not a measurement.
{"series": "Guests making the same hops into vacancies of amorphous TaN, in which only the guest changes", "guest": "Be", "host": "amorphous TaN", "what": "One Be atom on a site of Ta, hopping into a vacancy of that site's element beside it. A real glass needn't diffuse by vacancies, which can close up, above all when it's warm.", "method": "Plane-wave PAW DFT in our DFT code, in neutral cells at the host's own lattice, with a Gaussian smearing of 0.1 eV and no vibrational terms. r²SCAN relaxed the atoms to about 0.025 eV/Å, and ran climbing-image elastic bands to 0.06, at the one k-point (¼, ¼, ¼) and without the program's default test that a top has only one unstable direction. Its energies are single points with a search for lower electronic states, on a shifted 2×2×2 mesh, with a smooth cutoff centred on 510 eV, and are extrapolated to no smearing. PBEsol and RPBE have the same structures, scaled to the host's volume in that functional, with no relaxation or search of their own, so a very low barrier can come out negative. They start from r²SCAN's state, or for a foreign guest from V to Ni afresh, with a moment on it.", "search": "The learned potential PET-MAD-S 1.6 tried 24 random vacancies, each with up to three of its nearest like atoms. 23 stayed open at both ends of a hop with a barrier, and each took its easiest such hop. r²SCAN ran 12 of them for the host's own atom, and these are among those that it confirmed. So they aren't a fair sample of all its sites, and probably favour that atom over a guest. A guest starts from that atom's band. The potential also relaxed three bowed paths for it, and r²SCAN ran the lowest that went another way, if that was about as low. Other neighbours' hops, and the vacancy's way back round the guest, weren't tried.", "definitions": "The substitution energy is that of exchanging a host atom for the guest, with both elements as reservoirs. It and the binding count from any lower state to which the host relaxed once its atom was put back (host_settled_by_eV). A vacancy's formation energy is against its own element too. The binding is positive where the guest makes the vacancy cheaper to form. The barrier is the path's top over its start. The activation over the host's own atom is the guest's barrier, less that atom's on the same hop and less the binding. An element's reference is its crystal, relaxed in each functional: hexagonal close-packed Be; body-centred cubic Ta. A rate is (kT/h) exp(−barrier/kT), with that prefactor assumed, for a guest that is already at the start. It ignores the hop back, and so is no rate of diffusion. Neighbours lie within 0.45 Å of the sum of the two covalent radii. Charges and volumes are Bader's, and are null where the program warned of unstable basins at or beside the guest, and for Be, whose charges proved erratic. Moments are Hirshfeld's, and in a host that is otherwise no magnet a small one on the cell alone may be an artefact. atoms_near lists those within 3.6 Å of the guest, by their x, y and z from it in Å. band is at the one k-point, and gives each image's distance of the guest from its start in Å, and its energy in eV. Of the other bands, an unfinished one was usually stopped as too high, so its top is no saddle, and one to no well ends under 0.05 eV below its top. band's_warnings are the program's own codes. estimated_change_at_a_relaxed_volume_eV comes from the pressures and the bulk modulus, and isn't included in any value.", "lab_check": "This sort of host hasn't been checked. In metallic glasses, changes between guests in the main method's mean activation over the host's own atom missed those in measured activation energies of diffusion by 105% of their size.", "known_errors": "Sites differ, and one guest's barriers in one host scatter by a median 60% of their mean. A missed path leaves a barrier too high. Twice as many bowed paths from another seed moved 48 barriers by a mean of 0.000 eV (0.0% of their mean size). Going from the one k-point to the mesh moved 1309 barriers of voids and vacancies by a mean of 0.05 eV (5% of their mean size), and a 3×3×3 mesh then moved 16 voids' barriers by a mean of 0.02 eV (1% of their mean size). VASP's r²SCAN, on the same structures, differed from 23 barriers by a mean of 0.005 eV (0.5% of their mean size). The test of a top's order left 13 voids' barriers unchanged, 12 of them in metallic glasses. Three more, in trial cells of nitrides, gave no comparison, as the repeat found a lower start. No larger cell was tried.", "the_host": {"cells": "3 periodic cells with no surface, chosen from four or five for a low energy and no strong Bragg peak, though so small a cell can be partly ordered or demixed. Learned potentials quenched them from the melt (NEP89, under 1 GPa, at about 600 K/ps; PET-MAD-S 1.6 at about 300 K/ps), with springs to keep hot anions from pairing. The learned PET-MAD-S 1.6 annealed each briefly and kept whichever of 430 or more local disturbances, swaps of unlike atoms among them, lowered it, and r²SCAN relaxed it to about zero stress. Such a glass can still settle further, and a deposited film can be more porous, less pure or crystalline.", "atoms_in_a_cell": {"N": 56, "Ta": 56}, "in_r²SCAN_without_spin": {"density_g_cm3": 13.41, "one_cell's_rough_bulk_modulus_GPa": 250, "states_at_the_Fermi_level_per_eV_and_atom": 0.26, "mean_Bader_charges_e": {"N": -1.7, "Ta": 1.7}}}, "over_the_hops": {"on_Ta_sites": {"substitution_energy_eV": {"count": 4, "mean": {"r²SCAN": 0.69, "PBEsol": 1.06, "RPBE": 0.47}, "r²SCAN's_range": [0.26, 1.07], "r²SCAN's_standard_error": 0.19, "methods'_agreement_beyond_0.05_eV": {"on_each_member's_sign": {"agree": 3, "disagree": 0, "too_close_to_tell": 1}, "on_each_pair's_order": {"agree": 5, "disagree": 0, "too_close_to_tell": 1}}}, "binding_to_the_vacancy_eV": {"count": 2, "mean": {"r²SCAN": 0.4, "PBEsol": 0.24, "RPBE": 0.36}, "r²SCAN's_range": [0.35, 0.45], "r²SCAN's_standard_error": 0.05, "methods'_agreement_beyond_0.05_eV": {"on_each_member's_sign": {"agree": 2, "disagree": 0}, "on_each_pair's_order": {"agree": 0, "disagree": 1}}}, "barrier_eV": {"count": 3, "mean": {"r²SCAN": 0.82, "PBEsol": 0.86, "RPBE": 0.77}, "r²SCAN's_range": [0.58, 1.28], "r²SCAN's_standard_error": 0.23, "methods'_agreement_beyond_0.05_eV": {"on_each_member's_sign": {"agree": 3, "disagree": 0}, "on_each_pair's_order": {"agree": 2, "disagree": 0, "too_close_to_tell": 1}}}, "activation_over_the_host's_own_atom_eV": {"count": 2, "mean": {"r²SCAN": -1.19, "PBEsol": -1.07, "RPBE": -1.11}, "r²SCAN's_range": [-1.38, -1.01], "r²SCAN's_standard_error": 0.19, "methods'_agreement_beyond_0.05_eV": {"on_each_member's_sign": {"agree": 2, "disagree": 0}, "on_each_pair's_order": {"agree": 1, "disagree": 0}}}}}, "hops": [{"hop": 1, "cell": 1, "between_sites_of": "Ta", "left_the_site": "With no vacancy beside it, the guest slid 1.0 Å off the site.", "doubts": ["Some of these results are doubtful; see the notes after them."], "barrier_eV": {"r²SCAN": 0.61, "PBEsol": 0.69, "RPBE": 0.62}, "substitution_energy_eV": {"r²SCAN": 1.07, "PBEsol": 1.44, "RPBE": 0.92}, "binding_to_the_vacancy_eV": {"r²SCAN": 0.35, "PBEsol": 0.36, "RPBE": 0.32}, "activation_over_the_host's_own_atom_eV": {"r²SCAN": -1.01, "PBEsol": -0.99, "RPBE": -0.95}, "barrier_of_the_host's_own_atom_eV": {"r²SCAN": 1.26, "PBEsol": 1.33, "RPBE": 1.25}, "vacancy's_formation_energy_with_no_guest_eV": {"r²SCAN": 1.42, "PBEsol": 1.67, "RPBE": 1.04}, "log10_of_the_hop's_rate_per_s": {"100 °C": {"r²SCAN": 4.6, "PBEsol": 3.6, "RPBE": 4.6, "spread": 1.0}, "400 °C": {"r²SCAN": 8.6, "PBEsol": 8.0, "RPBE": 8.5, "spread": 0.6}}, "host_settled_by_eV": {"r²SCAN": 0.23}, "in_r²SCAN": {"with_no_vacancy": {"distance_from_the_site_Å": 1.0, "neighbours": {"N": {"count": 2, "shortest_Å": 1.59, "mean_Å": 1.6}, "Ta": {"count": 3, "shortest_Å": 2.44, "mean_Å": 2.58}}, "charge_e": null, "moment_μB": 0.0}, "at_the_start": {"neighbours": {"N": {"count": 3, "shortest_Å": 1.59, "mean_Å": 1.73}, "Ta": {"count": 3, "shortest_Å": 2.47, "mean_Å": 2.75}}, "charge_e": null, "moment_μB": 0.0, "atoms_near": "N -0.51 -0.58 -1.39; N -0.05 1.46 0.80; N -0.37 -1.34 1.36; Ta -1.52 0.35 1.91; Ta -1.86 -1.95 -0.28; N 2.20 -1.66 -0.77; N 2.85 1.08 0.31; Ta 0.66 -2.14 -2.11; Ta 1.11 -2.80 0.86; Ta 1.54 2.79 0.21; Ta -1.31 3.12 0.69; Ta 1.12 -0.78 3.25; Ta -1.79 -0.72 -3.03"}, "at_the_top": {"neighbours": {"N": {"count": 2, "shortest_Å": 1.55, "mean_Å": 1.57}, "Ta": {"count": 3, "shortest_Å": 2.8, "mean_Å": 2.92}}, "charge_e": null, "moment_μB": 0.0}, "moving_most_across_the_top": "N, 2.7 Å from the guest", "jump_Å": 2.39, "neighbours_left_behind": 4, "other_atoms_that_moved_over_1_Å": [], "band": [[0.0, 0.0], [0.5, 0.16], [0.7, 0.58], [1.2, 0.23], [1.3, -0.19], [1.3, -0.62], [2.0, -0.82], [2.2, -0.78], [2.4, -0.13], [2.7, 0.31], [2.4, 0.39]], "band's_warnings": ["neb_end_point"], "other_bands'_tops_eV": ["0.58"], "moved_with_spin": false, "rise_in_the_cell's_pressure_from_start_to_top_GPa": -0.09, "estimated_change_at_a_relaxed_volume_eV": {"barrier": 0.0}}, "notes_on_the_results": {"doubts": ["Between its ends the band dips 0.8 eV below both, so the barrier isn't that of leaving the lowest state on the way."]}}, {"hop": 2, "cell": 2, "between_sites_of": "Ta", "no_binding": "The guest's places with and without the vacancy are 1.2 Å apart, so the difference between two sites might count as binding.", "doubts": ["At the start, the guest lies over 1 Å from its place in the hop of the host's own atom.", "Some of these results are doubtful; see the notes after them."], "barrier_eV": {"r²SCAN": 0.58, "PBEsol": 0.64, "RPBE": 0.54}, "end_over_start_eV": {"r²SCAN": 0.56, "PBEsol": 0.63, "RPBE": 0.49}, "substitution_energy_eV": {"r²SCAN": 0.49, "PBEsol": 0.96, "RPBE": 0.32}, "barrier_of_the_host's_own_atom_eV": {"r²SCAN": 1.63, "RPBE": 1.68}, "vacancy's_formation_energy_with_no_guest_eV": {"r²SCAN": 2.39, "PBEsol": 2.97, "RPBE": 1.88}, "log10_of_the_hop's_rate_per_s": {"100 °C": {"r²SCAN": 5.1, "PBEsol": 4.2, "RPBE": 5.5, "spread": 1.3}, "400 °C": {"r²SCAN": 8.8, "PBEsol": 8.3, "RPBE": 9.1, "spread": 0.8}}, "in_r²SCAN": {"with_no_vacancy": {"distance_from_the_site_Å": 1.0, "neighbours": {"N": {"count": 3, "mean_Å": 1.66}, "Ta": {"count": 5, "shortest_Å": 2.56, "mean_Å": 2.85}}, "charge_e": null, "moment_μB": 0.0}, "at_the_start": {"neighbours": {"N": {"count": 3, "shortest_Å": 1.66, "mean_Å": 1.7}, "Ta": {"count": 2, "shortest_Å": 2.79, "mean_Å": 2.83}}, "charge_e": null, "moment_μB": 0.0, "atoms_near": "N 1.40 -0.89 -0.02; N 0.29 1.32 -1.02; N -1.51 0.24 0.87; Ta -1.21 2.23 1.18; Ta 2.28 0.75 -1.58; N 1.61 0.13 2.60; N 0.74 2.64 1.75; Ta 1.13 3.08 -0.40; N 0.26 -2.70 -1.90; Ta 2.27 -2.05 -1.31; Ta -3.27 0.68 -0.06; N 3.31 0.84 0.32; N -3.03 -0.60 -1.52; Ta 2.98 -0.98 1.52; N -1.23 -2.93 1.51; N -0.44 -0.34 -3.49; Ta -0.06 1.84 -3.09"}, "at_the_top": {"neighbours": {"N": {"count": 2, "shortest_Å": 1.6}, "Ta": {"count": 2, "shortest_Å": 2.63, "mean_Å": 2.7}}, "charge_e": null, "moment_μB": 0.0}, "moving_most_across_the_top": "the guest", "at_the_end": {"neighbours": {"N": {"count": 3, "shortest_Å": 1.64, "mean_Å": 1.75}, "Ta": {"count": 3, "shortest_Å": 2.55, "mean_Å": 2.78}}, "charge_e": null, "moment_μB": 0.0}, "jump_Å": 1.1, "neighbours_left_behind": 2, "other_atoms_that_moved_over_1_Å": [], "band": [[0.0, 0.0], [0.1, 0.02], [0.1, 0.07], [0.1, 0.06], [0.1, 0.11], [0.1, 0.15], [0.2, 0.23], [0.5, 0.44], [0.7, 0.53], [0.9, 0.58], [1.1, 0.55]], "other_bands'_tops_eV": ["0.58 (to no well)"], "moved_with_spin": false, "rise_in_the_cell's_pressure_from_start_to_top_GPa": 0.13, "estimated_change_at_a_relaxed_volume_eV": {"barrier": 0.0}}, "notes_on_the_results": {"doubts": ["The end lies under 0.05 eV below the top, on the band or in the single points, so the guest may fall straight back."]}}, {"hop": 3, "cell": 2, "between_sites_of": "Ta", "no_barrier": "The guest hardly rests at its start, as its path rises by under 0.05 eV, on the band or in the single points.", "no_binding": "The guest's places with and without the vacancy are 1.6 Å apart, so the difference between two sites might count as binding.", "doubts": ["At the start, the guest lies over 1 Å from its place in the hop of the host's own atom."], "substitution_energy_eV": {"r²SCAN": 0.92, "PBEsol": 1.41, "RPBE": 0.64}, "barrier_of_the_host's_own_atom_eV": {"r²SCAN": 1.21, "PBEsol": 1.28, "RPBE": 1.1}, "vacancy's_formation_energy_with_no_guest_eV": {"r²SCAN": 2.35, "PBEsol": 2.76, "RPBE": 1.87}, "in_r²SCAN": {"with_no_vacancy": {"distance_from_the_site_Å": 0.2, "neighbours": {"N": {"count": 3, "shortest_Å": 1.73, "mean_Å": 1.77}, "Ta": {"count": 4, "shortest_Å": 2.81, "mean_Å": 2.88}}, "charge_e": null, "moment_μB": 0.0}, "at_the_start": {"neighbours": {"N": {"count": 3, "shortest_Å": 1.64, "mean_Å": 1.75}, "Ta": {"count": 2, "shortest_Å": 2.61, "mean_Å": 2.81}}, "charge_e": null, "moment_μB": 0.0, "atoms_near": "N 0.83 1.29 0.57; N 0.39 -1.59 -0.42; N -1.68 0.75 0.53; Ta -0.56 2.55 -0.10; N -0.63 -0.28 -2.59; Ta -0.79 -2.80 0.78; N 3.07 -0.54 0.15; Ta 2.13 -2.31 0.64; Ta -0.41 -2.26 -2.40; N 0.69 -2.46 2.14; Ta -3.20 -0.49 0.81; Ta -1.25 1.56 -2.83; N -0.96 -0.04 3.34; Ta -1.87 1.66 2.46"}}}, {"hop": 4, "cell": 3, "between_sites_of": "Ta", "doubts": ["Some of these results are doubtful; see the notes after them."], "barrier_eV": {"r²SCAN": 1.28, "PBEsol": 1.26, "RPBE": 1.16}, "end_over_start_eV": {"r²SCAN": -0.05, "PBEsol": -0.39, "RPBE": -0.15}, "substitution_energy_eV": {"r²SCAN": 0.26, "PBEsol": 0.45, "RPBE": 0.02}, "binding_to_the_vacancy_eV": {"r²SCAN": 0.45, "PBEsol": 0.13, "RPBE": 0.41}, "activation_over_the_host's_own_atom_eV": {"r²SCAN": -1.38, "PBEsol": -1.14, "RPBE": -1.27}, "barrier_of_the_host's_own_atom_eV": {"r²SCAN": 2.21, "PBEsol": 2.28, "RPBE": 2.02}, "vacancy's_formation_energy_with_no_guest_eV": {"PBEsol": 2.16, "RPBE": 1.32}, "log10_of_the_hop's_rate_per_s": {"100 °C": {"r²SCAN": -4.4, "PBEsol": -4.1, "RPBE": -2.8, "spread": 1.6}, "400 °C": {"r²SCAN": 3.6, "PBEsol": 3.7, "RPBE": 4.5, "spread": 0.9}}, "in_r²SCAN": {"with_no_vacancy": {"distance_from_the_site_Å": 0.9, "neighbours": {"N": {"count": 3, "shortest_Å": 1.67, "mean_Å": 1.69}, "Ta": {"count": 7, "shortest_Å": 2.65, "mean_Å": 2.79}}, "charge_e": null, "moment_μB": 0.0}, "at_the_start": {"neighbours": {"N": {"count": 3, "shortest_Å": 1.61}, "Ta": {"count": 6, "shortest_Å": 2.54, "mean_Å": 2.77}}, "charge_e": null, "moment_μB": 0.0}, "at_the_top": {"neighbours": {"N": {"count": 2, "shortest_Å": 1.61}, "Ta": {"count": 4, "shortest_Å": 2.54, "mean_Å": 2.73}}, "charge_e": null, "moment_μB": 0.0, "atoms_near": "N 1.16 0.78 0.80; N 0.24 -1.61 0.03; N 0.45 0.54 -2.02; N -0.54 -0.43 2.40; Ta 0.75 -1.39 -1.99; Ta 2.34 -1.15 0.42; Ta 2.01 1.46 -0.97; Ta 0.34 -2.22 2.11; N -1.26 -1.98 -2.09; N -2.40 1.06 -1.78; Ta -1.20 1.47 2.60; Ta 1.47 0.28 2.85; N -2.79 0.94 1.36; Ta 1.22 2.83 1.38; Ta -2.56 -1.03 2.20; Ta -0.80 -3.49 -0.36"}, "moving_most_across_the_top": "the guest", "at_the_end": {"neighbours": {"N": {"count": 3, "shortest_Å": 1.63, "mean_Å": 1.68}, "Ta": {"count": 3, "shortest_Å": 2.42, "mean_Å": 2.77}}, "charge_e": null, "moment_μB": 0.0}, "jump_Å": 4.11, "neighbours_left_behind": 9, "other_atoms_that_moved_over_1_Å": [], "band": [[0.0, 0.0], [0.1, 0.18], [0.7, 1.32], [1.0, 1.03], [1.4, 1.1], [2.0, 0.98], [2.7, 0.9], [3.2, 0.7], [3.4, 0.86], [3.8, 0.48], [4.1, -0.1]], "other_bands'_tops_eV": ["1.89"], "moved_with_spin": false, "rise_in_the_cell's_pressure_from_start_to_top_GPa": 0.18, "estimated_change_at_a_relaxed_volume_eV": {"barrier": 0.0}}, "notes_on_the_results": {"doubts": ["At the end, the guest lies over 1 Å from its place in the hop of the host's own atom."]}}], "run_times": ["r²SCAN relaxations and elastic bands in our DFT code, for a hop into a vacancy, 4 runs (111 atoms): 43 to 79 s each on one H200.", "searches for lower electronic states, and single points in r²SCAN, PBEsol and RPBE, in our DFT code, 5 runs (111 to 112 atoms): 43 to 142 s each on one H200.", "a search for paths on the learned potential PET-MAD-S 1.6, 4 runs (111 atoms): 67 to 625 s each on 4 vCPUs (AMD EPYC).", "r²SCAN relaxations and elastic bands in our DFT code, for a hop into a vacancy, 4 runs (111 atoms): 51 to 137 s each on one H100.", "searches for lower electronic states, and single points in r²SCAN, PBEsol and RPBE, in our DFT code, 11 runs (111 to 112 atoms): 44 to 134 s each on one H100.", "r²SCAN relaxations in our DFT code, of a guest on the host's site, 4 runs (112 atoms): 219 to 360 s each on 8 vCPUs (AMD EPYC).", "r²SCAN relaxation of an element's crystal in our DFT code, 2 runs (1 to 2 atoms): 7 to 11 s each on 8 vCPUs (AMD EPYC).", "PBEsol relaxation of an element's crystal in our DFT code, 2 runs (1 to 2 atoms): 6 to 8 s each on 8 vCPUs (AMD EPYC).", "RPBE relaxation of an element's crystal in our DFT code, 2 runs (1 to 2 atoms): 6 to 9 s each on 8 vCPUs (AMD EPYC)."]}